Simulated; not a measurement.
{"formula": "C22H32Na2O16", "space_group": "P-1", "property": "orbital make-up of the electronic states", "method": {"name": "r²SCAN+rVV10, with Löwdin's projections of the states", "program": "our DFT code", "known_error": "In our tests on 61 crystals, our DFT code and VASP agreed within 0.05 eV on a centre and 1 point on a share nine times in ten, but another choice of orbitals often changes a share by 10 to 60% of itself, and typically moves a centre by 0.1 eV, or by 0.3 for an early metal's d and 0.7 for a metal's p."}, "notes": ["Our DFT code projects the states on free atoms' orbitals, made orthogonal by Löwdin's method, and our own script averages over energy, so counts and shares are approximate.", "A shell's centre is the mean energy of the middle 80% of its filled states, over all its element's atoms, and its marks are the means around their 10% and 90% points. Its count includes its share of the bonds, so a formally empty shell has one too.", "What a shell has below the lowest energy that is counted, as in the 2s bands of N, O and F, is left out, so its count can be short.", "Energies are from the valence-band top, and states are counted down to −12 eV. A shell may have gaps between its marks, so its centre is a mean and needn't be a level. Weight in a distant band can pull a mark far out, and the centre too.", "The shares of the highest filled and the lowest empty state are means over any states that are degenerate with them. Those within 0.3 eV can differ, since a flatter band nearby can outweigh that state.", "The rest of the states lies in shells that aren't named, such as most elements' outer s, or in no orbital, as between the atoms. Most metals' empty p shells aren't projected on, so their neighbours' counts and shares take in part of that weight.", "The remaining notes are on the crystal's structure and ground state.", "The gap in r²SCAN+rVV10 is typically 20 to 30% too narrow, by our tests."], "structure": {"cell": {"a": 5.999, "b": 8.527, "c": 13.555, "alpha": 105.92, "beta": 100.03, "gamma": 91.2}, "sites": [["Na", "1a", 0, 0, 0], ["Na", "1d", 0.5, 0, 0], ["H", "2i", 0.0122, 0.6561, 0.3223], ["H", "2i", 0.0632, 0.437, 0.885], ["H", "2i", 0.1565, 0.7703, 0.8169], ["H", "2i", 0.1988, 0.7099, 0.9131], ["H", "2i", 0.2382, 0.5922, 0.0486], ["H", "2i", 0.2676, 0.8955, 0.7061], ["H", "2i", 0.2201, 0.3704, 0.5725], ["H", "2i", 0.3179, 0.1937, 0.7256], ["H", "2i", 0.2685, 0.305, 0.9767], ["H", "2i", 0.2709, 0.8608, 0.1429], ["H", "2i", 0.3172, 0.0543, 0.1883], ["H", "2i", 0.3023, 0.475, 0.8551], ["H", "2i", 0.3102, 0.2673, 0.0857], ["H", "2i", 0.3344, 0.6033, 0.1651], ["H", "2i", 0.3912, 0.8025, 0.3942], ["H", "2i", 0.4406, 0.1006, 0.4181], ["C", "2i", 0.0334, 0.787, 0.3332], ["C", "2i", 0.0891, 0.121, 0.3573], ["C", "2i", 0.1248, 0.9625, 0.6836], ["C", "2i", 0.1165, 0.2957, 0.3633], ["C", "2i", 0.1527, 0.1285, 0.6948], ["C", "2i", 0.2466, 0.8694, 0.3741], ["C", "2i", 0.2744, 0.0363, 0.3873], ["C", "2i", 0.322, 0.3955, 0.4326], ["C", "2i", 0.3433, 0.4256, 0.5401], ["C", "2i", 0.4664, 0.4306, 0.276], ["C", "2i", 0.481, 0.469, 0.3919], ["O", "2i", 0.0294, 0.6375, 0.6827], ["O", "2i", 0.1957, 0.8108, 0.8927], ["O", "2i", 0.2204, 0.4839, 0.9134], ["O", "2i", 0.2146, 0.6423, 0.1197], ["O", "2i", 0.2661, 0.2176, 0.0097], ["O", "2i", 0.2989, 0.9629, 0.126], ["O", "2i", 0.3759, 0.2939, 0.2209], ["O", "2i", 0.4556, 0.4588, 0.7576]], "relaxed_in": "r²SCAN+rVV10", "starting_structure": "a measured one from the Crystallography Open Database"}, "values": {"filled_shells": {"H 1s": {"electrons_per_atom": 0.5, "centre_eV": -5.99, "lower_mark_eV": -8.6, "upper_mark_eV": -2.8}, "C 2p": {"electrons_per_atom": 2.7, "centre_eV": -4.44, "lower_mark_eV": -9.4, "upper_mark_eV": -0.7}, "O 2p": {"electrons_per_atom": 4.9, "centre_eV": -3.32, "lower_mark_eV": -7.3, "upper_mark_eV": -0.6}}, "shares_within_0.3_eV_of_the_valence_band_top_percent": {"O 2p": 73, "C 2p": 25, "H 1s": 1, "the rest": 2}, "shares_within_0.3_eV_of_the_conduction_band_bottom_percent": {"C 2p": 75, "O 2p": 20, "H 1s": 1, "the rest": 4}, "shares_of_the_highest_filled_state_percent": {"O 2p": 68, "C 2p": 29, "H 1s": 1, "the rest": 2}, "shares_of_the_lowest_empty_state_percent": {"C 2p": 75, "O 2p": 20, "H 1s": 1, "the rest": 4}}, "ground_state": {"method": "r²SCAN+rVV10", "program": "our DFT code", "energy_above_hull_meV_per_atom": 117, "magnetic_order": "none"}, "notes_on_the_results": {"notes": ["The remaining notes are on the crystal's structure and ground state.", "Its volume ends 7% smaller than in the measured structure from which it began. The calculation leaves out thermal and zero-point expansion."]}, "run_times": {"this_property": ["Our DFT code, r²SCAN+rVV10 single point with density of states (72 atoms, 45 k-points, 350-point k-mesh for the density of states): 3.5 min on 16 vCPUs (AMD EPYC)."]}}